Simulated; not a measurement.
{"formula": "ZnGa2GeN4", "space_group": "I-42m", "property": "second-order optical susceptibility", "method": {"name": "r²SCAN perturbation theory to third order, for the electrons at low frequency with the ions held", "program": "The DFT code, with our own scripts for the figures over directions", "known_error": "In our tests on 17 crystals with gaps over 1.5 eV in r²SCAN, a main entry was typically 15% from the one measured with infrared light and at worst 3 times it, in NaNO₂, and small entries were far rougher."}, "notes": ["The response has local fields but no excitons, and keeps r²SCAN's own gap, which is about 2.1 eV on its k-mesh, though a mesh can miss the band edges.", "d is half of χ⁽²⁾, in Voigt's notation with x, y and z along a, b and c. Symmetry, and Kleinman's at low frequency, gives the entries that aren't listed, and all change sign in the inverted crystal.", "A powder's d is Kurtz and Perry's root mean square over orientations, which ignores phase matching. The largest d is a size, without its sign.", "A direction in square brackets is a lattice vector's.", "The remaining notes are on the crystal's structure and ground state.", "The gap in r²SCAN is typically 20 to 30% too narrow, by our tests."], "values": {"powder_d_pm_per_V": 4.36, "largest_d_with_pump_and_harmonic_polarised_alike_pm_per_V": 5.96, "light_polarised_for_that_d": "along [221]", "d_pm_per_V": {"d14": -5.16}, "refractive_indices_for_light_polarised": {"across c": 2.357, "along c": 2.363}, "miller_ratio_pm_per_V": 0.046}, "structure": {"cell": {"a": 4.524, "c": 8.867}, "sites": [["Zn", "2a", 0, 0, 0], ["Ga", "4d", 0, 0.5, 0.25], ["Ge", "2b", 0, 0, 0.5], ["N", "8i", 0.234, 0.234, 0.3748]], "relaxed_in": "r²SCAN", "starting_structure": "a calculated one from the Alexandria database"}, "ground_state": {"method": "r²SCAN", "program": "dft", "energy_above_hull_meV_per_atom": 6, "magnetic_order": "none"}, "notes_on_the_results": {"notes": ["Miller's ratio is the powder's d over the cube of the mean linear susceptibility. The run bounds its own numerical error at 0.10 pm/V in an entry of d."]}, "run_times": {"this_property": ["r²SCAN DFPT Raman tensors and χ⁽²⁾ with their ground state (8 atoms, 5×5×5 k-mesh, 640-point k-mesh for the field's response in a reduced basis): 8.0 min on 16 vCPUs (AMD EPYC)."]}}